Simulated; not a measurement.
{"formula": "Tl2Zn(H2P2O7)2·2H2O", "space_group": "P-1", "property": "elastic stiffness", "method": {"name": "r²SCAN, from the stresses under strains of about 1% with the atoms relaxed, at 0 K", "program": "dft", "known_error": "In our tests of r²SCAN on semiconductors and insulators without moments, the bulk modulus was typically 6% from the measured one (167 crystals), and the shear modulus 4%, mostly too high (57)."}, "notes": ["The constants are the independent ones, in Voigt's notation, with x along a and y in the plane of a and b.", "The first three moduli are a polycrystal's, as Hill's means of Reuss's and Voigt's bounds, and they give the sound speeds and the Debye temperature. The hydrostatic bulk modulus is a single crystal's, in the limit of zero pressure. The minimum conductivity is Cahill's estimate of what vibrations alone would carry in the same solid fully disordered, at high temperature, and isn't the crystal's.", "An elastically stable crystal can still have unstable vibrations.", "The values leave out spin–orbit coupling.", "The remaining notes are on the crystal's structure and ground state.", "The gap in r²SCAN is typically 20 to 30% too narrow, by our tests.", "With spin–orbit coupling a gap in r²SCAN is usually too narrow, so it needn't be nearer the real one than the gap without."], "caution": "Some of these results are doubtful; see the notes after them.", "values": {"bulk_modulus_GPa": 23.6, "shear_modulus_GPa": 11.3, "young_modulus_GPa": 29.3, "poisson_ratio": 0.29, "elastically_stable": true, "elastic_constants_GPa": {"C11": 63.2, "C12": 8.0, "C13": 9.8, "C22": 47.0, "C23": 12.7, "C33": 50.7, "C44": 10.1, "C55": 6.1, "C66": 7.4, "C14": -0.3, "C15": 2.0, "C16": 6.9, "C24": 3.1, "C25": 2.2, "C26": -2.0, "C34": 5.3, "C35": 3.6, "C36": 0.2, "C45": 0.3, "C46": 0.6, "C56": 0.5}, "density_g_per_cm3": 3.87, "hydrostatic_bulk_modulus_GPa": 22.4, "bulk_modulus_bounds_GPa": [22.4, 24.7], "shear_modulus_bounds_GPa": [9.3, 13.4], "universal_anisotropy_index": 2.3, "bulk_over_shear_modulus": 2.08, "young_moduli_along_x_y_z_GPa": [53.1, 41.4, 42.9], "linear_compressibilities_along_x_y_z_per_TPa": [12.4, 16.3, 15.8], "longitudinal_sound_speed_km_per_s": 3.16, "transverse_sound_speed_km_per_s": 1.71, "mean_sound_speed_km_per_s": 1.91, "debye_temperature_K": 249, "minimum_lattice_thermal_conductivity_W_per_m_K": 0.7}, "structure": {"cell": {"a": 6.94, "b": 7.408, "c": 7.652, "alpha": 81.05, "beta": 72.29, "gamma": 85.02}, "sites": [["Tl", "2i", 0.3945, 0.7758, 0.1995], ["Zn", "1a", 0, 0, 0], ["H", "2i", 0.1223, 0.1839, 0.6484], ["H", "2i", 0.1108, 0.3203, 0.7909], ["H", "2i", 0.2369, 0.4587, 0.0387], ["H", "2i", 0.4375, 0.2331, 0.4189], ["P", "2i", 0.163, 0.2288, 0.2602], ["P", "2i", 0.2521, 0.6944, 0.7456], ["O", "2i", 0.0497, 0.2122, 0.7735], ["O", "2i", 0.0755, 0.7376, 0.6457], ["O", "2i", 0.1937, 0.1078, 0.1118], ["O", "2i", 0.247, 0.1558, 0.4175], ["O", "2i", 0.2506, 0.4206, 0.1697], ["O", "2i", 0.2276, 0.5007, 0.8441], ["O", "2i", 0.2466, 0.8384, 0.8656], ["O", "2i", 0.4398, 0.7072, 0.5704]], "relaxed_in": "r²SCAN", "starting_structure": "a calculated one from the Materials Project"}, "ground_state": {"method": "r²SCAN", "program": "dft", "energy_above_hull_meV_per_atom": 0, "magnetic_order": "none"}, "notes_on_the_results": {"notes": ["The crystal is so anisotropic that its polycrystal's shear modulus, and what follows from that, is only a rough guide."]}, "run_times": {"this_property": ["r²SCAN relaxation in a fixed cell for the elastic constants, 13 runs (31 atoms, 60 k-points): from 12 s (1 step) to 39 s (10 steps) on 16 vCPUs (AMD EPYC), summing to 7.1 min."]}}